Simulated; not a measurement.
{"formula": "Pd8In2Ge", "space_group": "Immm", "property": "Bader charges", "method": {"name": "r²SCAN, with Bader's analysis of the density", "program": "our DFT code", "known_error": "In our tests on over 100 crystals, our DFT code's and VASP's mean charges of an element differed by 0.01 e in the median, and by about 0.3 e at most, in perchlorates, where our DFT code's match a calculation with all the electrons."}, "notes": ["Sites are numbered by element in the order of the structure's list, and are given only where an element's atoms differ by 0.05 e or more.", "A Bader charge is not an oxidation state: in a salt it's usually smaller, and in an alloy it also counts how the atoms share the space.", "Our own script averages the atoms' charges, and gives any maximum of the density on a bond between two like atoms of a non-metal or metalloid to those atoms.", "Electrons between the atoms, as in an electride, count as an atom's unless the density has a maximum there."], "structure": {"cell": {"a": 4.531, "b": 5.813, "c": 13.522}, "sites": [["Pd", "4g", 0, 0.2496, 0], ["Pd", "4i", 0, 0, 0.1806], ["Pd", "8l", 0, 0.2423, 0.3607], ["In", "4j", 0.5, 0, 0.3174], ["Ge", "2b", 0, 0.5, 0.5]], "relaxed_in": "r²SCAN", "starting_structure": "a calculated one from the Alexandria database"}, "values": {"mean_charges_e": {"Pd": -0.27, "In": 0.8, "Ge": 0.56}, "charges_of_unlike_sites_e": {"Pd1": -0.21, "Pd2": -0.25, "Pd3": -0.31}, "mean_basin_volumes_Å3": {"Pd": 17.0, "In": 14.8, "Ge": 12.6}}, "ground_state": {"method": "r²SCAN", "program": "our DFT code", "energy_above_hull_meV_per_atom": 58, "magnetic_order": "none"}, "run_times": {"this_property": ["Our DFT code, r²SCAN single point with Bader charges (11 atoms, 480 k-points): 67 s on 4 vCPUs (Intel Xeon)."]}}